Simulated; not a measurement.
{"subject": "A step of wet etching: the Ge–Sn bond of GeF₃–SnH₃, attacked in water by HF₂⁻, with 3 further water molecules", "context": "The cluster is a free molecule that stands for one site of GeSn, with no lattice to hold it. The etchant is met in buffered and dilute HF. Clusters and etchants are crossed systematically, so this needn't be a workable etch, and one step's rate isn't a film's etch rate.", "cluster_smiles": "[F][Ge:1]([F])([F])[SnH3:2]", "etchant_smiles": "[F-:3].F", "numbered_atoms": "1 is the centre, 2 leaves it, and 3 or an atom like it attacks. Protons on N, O, S and halogens are free to move, so the names are of the starting forms.", "total_charge": -1, "method": {"search": "A learned potential (OrbMol-v2), with a correction for the solvent that we fitted to DFT, searched at random for the complexes, intermediates and saddles, with protons passing directly or by way of the other molecules. It kept only paths on which the named etchant breaks the named bond, though a water may bind the centre too, and which leave the cluster's other bonds whole. So an attack by another of the molecules, on another bond or on a capping group may be faster. Most of that search ran on a quicker network that we taught to copy the potential, which then refined the lowest. All structures are closed shells, so no path by way of radicals, or of the solid's own electrons and holes, was searched.", "structures_and_vibrations": "B3LYP-D4 in PySCF, in a C-PCM continuum of water with SMD's radii (but at least 2 Å for metals), then converged the lowest candidates, followed each saddle downhill to both its ends by relaxations in short steps, and gave the vibrations, by differences of its forces. Its basis is def2-SVP on H to F, and def2-TZVP on heavier atoms without the main groups' f functions, with diffuse functions on N, chalcogens and halogens. Every structure, vibration and energy here is from DFT or beyond. ", "energies": "Final energies are single points by PySCF, in the def2-TZVPD basis with density fitting, in SMD's continuum of water at 25 °C, with SMD18's radii for Br and I and at least 2 Å for each metal. Elements past Kr have def2's scalar-relativistic core potentials, and there is no other relativity, no spin–orbit coupling and no counterpoise correction. The second continuum is C-PCM, with 1.2 times the van der Waals radii (1.32 Å for H, and at least 2.4 Å for metals) and no surface tensions. The values in a vacuum are on the same structures. There most ions with two or more negative charges don't bind their last electrons, which only the basis holds in. CCSD(T) is a composite estimate of its basis limit in a vacuum, with ωB97M-V's solvation energy added: Hartree–Fock in quadruple zeta, MP2's correlation extrapolated from triple and quadruple zeta (both by PySCF), and Psi4's DLPNO-CCSD(T) less its local MP2 in triple zeta, with its normal cut-offs, but for a tight one on pairs and looser ones on triples. The bases are jun-cc-pV(n+d)Z for H, B to F and Al to Cl, cc-pwCVnZ for the d block, and aug-cc-pwCVnZ less its highest diffuse shell for the heavier p block, with core potentials from Cu on. The d block's outer cores and the heavier p block's d shells are correlated, and other cores are frozen. On 14 small reactions of ours, the local approximation was 0.014 eV (0.6% of their mean size) from canonical CCSD(T) on average, and at most 0.04 eV (3%), and bound every complex a little too weakly.", "charges_and_bond_orders": "Charges, Wiberg's bond orders (both in intrinsic atomic orbitals) and frontier levels are ωB97M-V's in SMD. Atoms are numbered by their lines in that point's own structure, and angles are in degrees.", "free_energies": "A free energy adds to each method's energy the zero-point and thermal terms of a rigid rotor and harmonic oscillator, with Grimme's free-rotor entropy for soft modes, at 1 mol/L. Each state is the lowest arrangement that was found for it, with no symmetry number or entropy of conformers, so values are for one bond. Changes of conformer and of hydrogen bonds, the moves of protons away from an intermediate's centre or within the reactants' and products' complexes, and a metal's uptake of water are all taken to be fast.", "barriers_and_rates": "The barrier is the largest rise in free energy along the path, from the separate reactants, their complex, or any intermediate that is reached before that rise's top. B3LYP-D4, with estimated thermal terms, judges which minima off the path are so reached. But where such a minimum seemed deep enough to raise the barrier, and its way in lay within about 30 kJ/mol of that top, ωB97M-V at 25 °C settles it for all methods. Every method's barrier is along the path that is lowest by ωB97M-V, which needn't be its own lowest. Rates are Eyring's, with no tunnelling or recrossing. The continuum is that of pure water at 25 °C at every temperature, which is a rough stand-in for a hot or concentrated bath, and its own entropy is counted in the energy. Bringing molecules together costs a gas's entropy here, so a barrier from the separate reactants probably grows too fast with temperature, by roughly 15 kJ/mol in 100 K, and these rates give no reliable activation energy."}, "known_errors": "These calculations missed their check against measurements, in every method. On 31 measured rates of molecules in water, ωB97M-V's barriers are 13 kJ/mol (17%) off on average, which is over a hundredfold in rate. It orders 49 of 53 clearly different pairs of molecules' rates rightly, but its differences are about as far off as the measured ones are large. Against 19 etch rates of Si, Ge and their compounds, each taken as one site's barrier, it's 27 kJ/mol (30%) off, and orders only 16 of 21 clear pairs rightly, so it doesn't predict selectivities. Its 22 activation energies are 30 kJ/mol (51%) too low on average. No molecule tested an oxidation, fluoride's attack on Si, or any bond of Si or Ge but Si–O, and nothing tested HfO₂, ZrO₂, a low-k film or any III–V compound but AlN. In our own tests, three new searches in place of the one, with an earlier and less thorough way of following them up, moved 102 barriers by 4 kJ/mol (6%) on average, 13 of them by over 10, and by at most 26. Converging and vibrating the structures again in a triple-zeta basis on every atom moved 21 smaller cases' barriers by 1.2 kJ/mol (1.4%) on average, and by at most 4. The forces leave out the grid's response. Adding it, on a finer grid, moved 34 structures' free energies by 0.3 kJ/mol on average (0.4% of a typical barrier), and by at most 3.", "separate_reactants": {"about": "The zero of every level is the cluster alone at 1 mol/L, and the etchant together with its waters at 1 mol/L, each in the continuum. The etchant's waters are arranged as in a further search, for forms with fewer hydrogen bonds, whose softer vibrations lower the free energy. ", "cluster": {"centre": "Ge2", "centre's_charge": 1.38, "centre's_neighbours": [{"atoms": "Ge2–Sn5", "group": "SnH₃, which leaves", "length_ang": 2.672, "bond_order": 0.81, "charge": 0.71}, {"atoms": "Ge2–F1", "group": "F", "length_ang": 1.781, "bond_order": 0.63, "charge": -0.58, "hydrogen_bonds_accepted": 0, "angle_from_the_leaving_atom": 119}, {"atoms": "Ge2–F3", "group": "F", "length_ang": 1.781, "bond_order": 0.63, "charge": -0.58, "hydrogen_bonds_accepted": 0, "angle_from_the_leaving_atom": 119}, {"atoms": "Ge2–F4", "group": "F", "length_ang": 1.781, "bond_order": 0.63, "charge": -0.58, "hydrogen_bonds_accepted": 0, "angle_from_the_leaving_atom": 119}], "highest_filled_eV": -10.815, "lowest_empty_eV": 0.402, "imaginary_modes_counted_as_real_per_cm": ["53i"]}, "etchant_with_its_waters": {"molecules": "HF₂⁻ + 3 H₂O", "highest_filled_eV": -11.33, "imaginary_modes_counted_as_real_per_cm": ["52i"]}}, "mechanism": "associative: the centre takes a new group, and the bond breaks afterwards", "lowest_path_found": [{"point": "the reactants' complex", "molecules": "GeSnH₃F₃ + HF₂⁻ + 3 H₂O", "free_energy_at_25_C_kJ_per_mol": {"ωB97M-V": 32.2, "PBE0-D3(BJ)": 39.7, "r²SCAN-D4": 26.5, "LC-ωPBE-D3(BJ)": 41.3, "ωB97M-V in C-PCM": 15.3}, "energy_without_thermal_terms_by_ωB97M-V_kJ_per_mol": -35.4, "centre": "Ge2", "centre's_charge": 1.33, "centre's_neighbours": [{"atoms": "Ge2–Sn5", "group": "SnH₃, which leaves", "length_ang": 2.639, "bond_order": 0.83, "charge": 0.67}, {"atoms": "Ge2–F1", "group": "F", "length_ang": 1.79, "bond_order": 0.6, "charge": -0.56, "hydrogen_bonds_accepted": 1, "angle_from_the_leaving_atom": 137}, {"atoms": "Ge2–F3", "group": "F", "length_ang": 1.805, "bond_order": 0.58, "charge": -0.61, "hydrogen_bonds_accepted": 0, "angle_from_the_leaving_atom": 112}, {"atoms": "Ge2–F4", "group": "F", "length_ang": 1.802, "bond_order": 0.59, "charge": -0.6, "hydrogen_bonds_accepted": 0, "angle_from_the_leaving_atom": 114}], "imaginary_modes_counted_as_real_per_cm": ["3i"]}, {"point": "saddle 1", "what": "Between the two ends of its descents, Ge2–F7 forms and H14 moves from F7 to F6.", "unstable_mode_per_cm": "48i", "that_mode_mostly_changes": ["Ge2–F7"], "free_energy_at_25_C_kJ_per_mol": {"ωB97M-V": 32.8, "PBE0-D3(BJ)": 38.9, "r²SCAN-D4": 28.1, "LC-ωPBE-D3(BJ)": 38.3, "ωB97M-V in C-PCM": 14.2}, "energy_without_thermal_terms_by_ωB97M-V_kJ_per_mol": -34.3, "centre": "Ge2", "centre's_charge": 1.35, "centre's_neighbours": [{"atoms": "Ge2–Sn5", "group": "SnH₃, which leaves", "length_ang": 2.631, "bond_order": 0.84, "charge": 0.65}, {"atoms": "Ge2–F1", "group": "F", "length_ang": 1.78, "bond_order": 0.62, "charge": -0.58, "hydrogen_bonds_accepted": 0, "angle_from_the_leaving_atom": 130}, {"atoms": "Ge2–F3", "group": "F", "length_ang": 1.792, "bond_order": 0.6, "charge": -0.59, "hydrogen_bonds_accepted": 0, "angle_from_the_leaving_atom": 119}, {"atoms": "Ge2–F4", "group": "F", "length_ang": 1.814, "bond_order": 0.57, "charge": -0.61, "hydrogen_bonds_accepted": 0, "angle_from_the_leaving_atom": 111}, {"atoms": "Ge2–F7", "group": "F", "length_ang": 2.437, "bond_order": 0.16, "charge": -0.62, "hydrogen_bonds_accepted": 1, "angle_from_the_leaving_atom": 76}], "other_changing_bonds": [{"atoms": "F6–H14", "length_ang": 1.1, "bond_order": 0.45}, {"atoms": "F7–H14", "length_ang": 1.187, "bond_order": 0.37}]}, {"point": "intermediate 1", "what": "an adduct", "molecules": "GeSnH₃F₄⁻ + HF + 3 H₂O", "free_energy_at_25_C_kJ_per_mol": {"ωB97M-V": 13.3, "PBE0-D3(BJ)": 14.8, "r²SCAN-D4": 2.1, "LC-ωPBE-D3(BJ)": 18.2, "ωB97M-V in C-PCM": -0.6}, "energy_without_thermal_terms_by_ωB97M-V_kJ_per_mol": -63.0, "centre": "Ge2", "centre's_charge": 1.38, "centre's_neighbours": [{"atoms": "Ge2–Sn5", "group": "SnH₃, which leaves", "length_ang": 2.634, "bond_order": 0.86, "charge": 0.58}, {"atoms": "Ge2–F1", "group": "F", "length_ang": 1.92, "bond_order": 0.44, "charge": -0.63, "hydrogen_bonds_accepted": 1, "angle_from_the_leaving_atom": 93}, {"atoms": "Ge2–F3", "group": "F", "length_ang": 1.813, "bond_order": 0.56, "charge": -0.57, "hydrogen_bonds_accepted": 1, "angle_from_the_leaving_atom": 128}, {"atoms": "Ge2–F4", "group": "F", "length_ang": 1.902, "bond_order": 0.46, "charge": -0.63, "hydrogen_bonds_accepted": 1, "angle_from_the_leaving_atom": 96}, {"atoms": "Ge2–F7", "group": "F", "length_ang": 1.791, "bond_order": 0.61, "charge": -0.59, "hydrogen_bonds_accepted": 0, "angle_from_the_leaving_atom": 126}]}, {"point": "saddle 2", "what": "Between the two ends of its descents, Ge2–F6 forms and H17 moves from F6 to O8.", "unstable_mode_per_cm": "142i", "that_mode_mostly_changes": ["Ge2–F6", "F6–H17", "O8–H17"], "free_energy_at_25_C_kJ_per_mol": {"ωB97M-V": 35.3, "PBE0-D3(BJ)": 37.2, "r²SCAN-D4": 19.3, "LC-ωPBE-D3(BJ)": 41.0, "ωB97M-V in C-PCM": 14.6}, "energy_without_thermal_terms_by_ωB97M-V_kJ_per_mol": -37.6, "centre": "Ge2", "centre's_charge": 1.4, "centre's_neighbours": [{"atoms": "Ge2–Sn5", "group": "SnH₃, which leaves", "length_ang": 2.618, "bond_order": 0.87, "charge": 0.55}, {"atoms": "Ge2–F1", "group": "F", "length_ang": 1.942, "bond_order": 0.41, "charge": -0.63, "hydrogen_bonds_accepted": 1, "angle_from_the_leaving_atom": 91}, {"atoms": "Ge2–F3", "group": "F", "length_ang": 1.805, "bond_order": 0.57, "charge": -0.6, "hydrogen_bonds_accepted": 0, "angle_from_the_leaving_atom": 156}, {"atoms": "Ge2–F4", "group": "F", "length_ang": 1.825, "bond_order": 0.54, "charge": -0.63, "hydrogen_bonds_accepted": 0, "angle_from_the_leaving_atom": 109}, {"atoms": "Ge2–F6", "group": "F", "length_ang": 2.42, "bond_order": 0.16, "charge": -0.61, "hydrogen_bonds_accepted": 1, "angle_from_the_leaving_atom": 77}, {"atoms": "Ge2–F7", "group": "F", "length_ang": 1.876, "bond_order": 0.48, "charge": -0.66, "hydrogen_bonds_accepted": 0, "angle_from_the_leaving_atom": 96}], "other_changing_bonds": [{"atoms": "F6–H17", "length_ang": 1.169, "bond_order": 0.38}, {"atoms": "O8–H17", "length_ang": 1.179, "bond_order": 0.45}], "other_imaginary_modes_counted_as_real_per_cm": ["16i"]}, {"point": "intermediate 2", "what": "an adduct", "molecules": "GeSnH₃F₅²⁻ + H₃O⁺ + 2 H₂O", "free_energy_at_25_C_kJ_per_mol": {"ωB97M-V": 30.3, "PBE0-D3(BJ)": 33.5, "r²SCAN-D4": 9.2, "LC-ωPBE-D3(BJ)": 38.3, "ωB97M-V in C-PCM": 9.4}, "energy_without_thermal_terms_by_ωB97M-V_kJ_per_mol": -56.3, "centre": "Ge2", "centre's_charge": 1.44, "centre's_neighbours": [{"atoms": "Ge2–Sn5", "group": "SnH₃, which leaves", "length_ang": 2.631, "bond_order": 0.86, "charge": 0.46}, {"atoms": "Ge2–F1", "group": "F", "length_ang": 1.973, "bond_order": 0.38, "charge": -0.6, "hydrogen_bonds_accepted": 1, "angle_from_the_leaving_atom": 91}, {"atoms": "Ge2–F3", "group": "F", "length_ang": 1.87, "bond_order": 0.48, "charge": -0.66, "hydrogen_bonds_accepted": 0, "angle_from_the_leaving_atom": 96}, {"atoms": "Ge2–F4", "group": "F", "length_ang": 1.857, "bond_order": 0.49, "charge": -0.59, "hydrogen_bonds_accepted": 1, "angle_from_the_leaving_atom": 174}, {"atoms": "Ge2–F6", "group": "F", "length_ang": 1.864, "bond_order": 0.49, "charge": -0.65, "hydrogen_bonds_accepted": 0, "angle_from_the_leaving_atom": 97}, {"atoms": "Ge2–F7", "group": "F", "length_ang": 1.928, "bond_order": 0.42, "charge": -0.62, "hydrogen_bonds_accepted": 1, "angle_from_the_leaving_atom": 92}]}, {"point": "saddle 3", "what": "Between the two ends of its descents, Ge2–Sn5 breaks.", "unstable_mode_per_cm": "47i", "that_mode_mostly_changes": ["Ge2–Sn5"], "free_energy_at_25_C_kJ_per_mol": {"ωB97M-V": 124.6, "PBE0-D3(BJ)": 120.0, "r²SCAN-D4": 94.8, "LC-ωPBE-D3(BJ)": 144.3, "ωB97M-V in C-PCM": 104.8}, "energy_without_thermal_terms_by_ωB97M-V_kJ_per_mol": 41.9, "centre": "Ge2", "centre's_charge": 1.96, "centre's_neighbours": [{"atoms": "Ge2–Sn5", "group": "SnH₃, which leaves", "length_ang": 4.046, "bond_order": 0.04, "charge": -0.14}, {"atoms": "Ge2–F1", "group": "F", "length_ang": 1.814, "bond_order": 0.54, "charge": -0.58, "hydrogen_bonds_accepted": 1, "angle_from_the_leaving_atom": 88}, {"atoms": "Ge2–F3", "group": "F", "length_ang": 1.77, "bond_order": 0.61, "charge": -0.57, "hydrogen_bonds_accepted": 0, "angle_from_the_leaving_atom": 68}, {"atoms": "Ge2–F4", "group": "F", "length_ang": 1.758, "bond_order": 0.62, "charge": -0.58, "hydrogen_bonds_accepted": 0, "angle_from_the_leaving_atom": 179}, {"atoms": "Ge2–F6", "group": "F", "length_ang": 1.79, "bond_order": 0.58, "charge": -0.6, "hydrogen_bonds_accepted": 0, "angle_from_the_leaving_atom": 85}, {"atoms": "Ge2–F7", "group": "F", "length_ang": 1.786, "bond_order": 0.58, "charge": -0.56, "hydrogen_bonds_accepted": 1, "angle_from_the_leaving_atom": 72}], "other_imaginary_modes_counted_as_real_per_cm": ["15i"]}, {"point": "intermediate 3", "what": "an intermediate with the bond broken and a new group on the centre", "molecules": "GeF₅⁻ + SnH₃⁻ + H₃O⁺ + 2 H₂O", "free_energy_at_25_C_kJ_per_mol": {"ωB97M-V": 117.3, "PBE0-D3(BJ)": 111.0, "r²SCAN-D4": 87.6, "LC-ωPBE-D3(BJ)": 135.3, "ωB97M-V in C-PCM": 98.0}, "energy_without_thermal_terms_by_ωB97M-V_kJ_per_mol": 39.9, "centre": "Ge2", "centre's_charge": 1.97, "centre's_neighbours": [{"atoms": "Ge2–Sn5", "group": "SnH₃, which leaves", "length_ang": 4.807, "bond_order": 0, "charge": -0.16}, {"atoms": "Ge2–F1", "group": "F", "length_ang": 1.76, "bond_order": 0.63, "charge": -0.57, "hydrogen_bonds_accepted": 0, "angle_from_the_leaving_atom": 160}, {"atoms": "Ge2–F3", "group": "F", "length_ang": 1.79, "bond_order": 0.58, "charge": -0.6, "hydrogen_bonds_accepted": 0, "angle_from_the_leaving_atom": 73}, {"atoms": "Ge2–F4", "group": "F", "length_ang": 1.76, "bond_order": 0.62, "charge": -0.57, "hydrogen_bonds_accepted": 0, "angle_from_the_leaving_atom": 50}, {"atoms": "Ge2–F6", "group": "F", "length_ang": 1.828, "bond_order": 0.52, "charge": -0.57, "hydrogen_bonds_accepted": 1, "angle_from_the_leaving_atom": 106}, {"atoms": "Ge2–F7", "group": "F", "length_ang": 1.771, "bond_order": 0.6, "charge": -0.56, "hydrogen_bonds_accepted": 1, "angle_from_the_leaving_atom": 75}]}, {"point": "saddle 4", "what": "Between the two ends of its descents, H18 moves from O9 to Sn5.", "unstable_mode_per_cm": "1304i", "that_mode_mostly_changes": ["O9–H18", "Sn5–H18"], "free_energy_at_25_C_kJ_per_mol": {"ωB97M-V": 124.9, "PBE0-D3(BJ)": 120.2, "r²SCAN-D4": 94.5, "LC-ωPBE-D3(BJ)": 134.0, "ωB97M-V in C-PCM": 97.1}, "energy_without_thermal_terms_by_ωB97M-V_kJ_per_mol": 56.8, "centre": "Ge2", "centre's_charge": 1.98, "centre's_neighbours": [{"atoms": "Ge2–Sn5", "group": "SnH₃, which leaves", "length_ang": 4.593, "bond_order": 0, "charge": 0.11}, {"atoms": "Ge2–F1", "group": "F", "length_ang": 1.792, "bond_order": 0.58, "charge": -0.6, "hydrogen_bonds_accepted": 0, "angle_from_the_leaving_atom": 90}, {"atoms": "Ge2–F3", "group": "F", "length_ang": 1.811, "bond_order": 0.54, "charge": -0.58, "hydrogen_bonds_accepted": 1, "angle_from_the_leaving_atom": 88}, {"atoms": "Ge2–F4", "group": "F", "length_ang": 1.762, "bond_order": 0.62, "charge": -0.57, "hydrogen_bonds_accepted": 0, "angle_from_the_leaving_atom": 48}, {"atoms": "Ge2–F6", "group": "F", "length_ang": 1.779, "bond_order": 0.58, "charge": -0.56, "hydrogen_bonds_accepted": 1, "angle_from_the_leaving_atom": 76}, {"atoms": "Ge2–F7", "group": "F", "length_ang": 1.76, "bond_order": 0.63, "charge": -0.57, "hydrogen_bonds_accepted": 0, "angle_from_the_leaving_atom": 167}], "other_changing_bonds": [{"atoms": "Sn5–H18", "length_ang": 1.993, "bond_order": 0.57}, {"atoms": "O9–H18", "length_ang": 1.256, "bond_order": 0.37}]}, {"point": "the products' complex", "molecules": "GeH₂OF₅⁻ + SnH₄ + 2 H₂O", "free_energy_at_25_C_kJ_per_mol": {"ωB97M-V": -18.2, "PBE0-D3(BJ)": -0.2, "r²SCAN-D4": -31.0, "LC-ωPBE-D3(BJ)": -13.5, "ωB97M-V in C-PCM": -33.9}, "energy_without_thermal_terms_by_ωB97M-V_kJ_per_mol": -95.7, "centre": "Ge2", "centre's_charge": 1.89, "centre's_neighbours": [{"atoms": "Ge2–Sn5", "group": "SnH₄, which leaves", "length_ang": 5.115, "bond_order": 0, "charge": 0.65}, {"atoms": "Ge2–F1", "group": "F", "length_ang": 1.815, "bond_order": 0.53, "charge": -0.63, "hydrogen_bonds_accepted": 0}, {"atoms": "Ge2–F3", "group": "F", "length_ang": 1.812, "bond_order": 0.53, "charge": -0.63, "hydrogen_bonds_accepted": 0}, {"atoms": "Ge2–F4", "group": "F", "length_ang": 1.816, "bond_order": 0.53, "charge": -0.63, "hydrogen_bonds_accepted": 0}, {"atoms": "Ge2–F6", "group": "F", "length_ang": 1.808, "bond_order": 0.55, "charge": -0.62, "hydrogen_bonds_accepted": 0}, {"atoms": "Ge2–F7", "group": "F", "length_ang": 1.841, "bond_order": 0.49, "charge": -0.6, "hydrogen_bonds_accepted": 1}, {"atoms": "Ge2–O10", "group": "OH₂", "length_ang": 1.99, "bond_order": 0.41, "charge": -0.68, "hydrogen_bonds_accepted": 0}]}], "barrier": {"at_25_C_kJ_per_mol": {"ωB97M-V": 124.9, "PBE0-D3(BJ)": 120.2, "r²SCAN-D4": 94.8, "LC-ωPBE-D3(BJ)": 144.3, "ωB97M-V in C-PCM": 105.4}, "range_over_the_methods_kJ_per_mol": 49.5, "that_range_as_percent_of_ωB97M-V's_barrier": 40, "by_ωB97M-V_it_runs": "from the separate reactants to saddle 4", "its_parts_by_ωB97M-V_kJ_per_mol": {"energy_in_a_vacuum": -60.5, "the_continuum": 117.3, "zero_point_energy": 2.2, "thermal_enthalpy": -6.7, "minus_T_times_entropy": 72.7}, "the_same_rise_by_the_structures'_B3LYP-D4_kJ_per_mol": 162.6}, "rates": [{"celsius": 25, "barrier_by_ωB97M-V_kJ_per_mol": 124.9, "log10_of_the_rate_per_second_with_1_mol_per_L_of_etchant": {"ωB97M-V": -9.1, "PBE0-D3(BJ)": -8.3, "r²SCAN-D4": -3.8, "LC-ωPBE-D3(BJ)": -12.5, "ωB97M-V in C-PCM": -5.7}, "log10_of_the_dilute_rate_constant_from_the_separate_reactants_by_ωB97M-V_L_per_mol_s": -9.1}, {"celsius": 80, "barrier_by_ωB97M-V_kJ_per_mol": 138.1, "log10_of_the_rate_per_second_with_1_mol_per_L_of_etchant": {"ωB97M-V": -7.6, "PBE0-D3(BJ)": -6.9, "r²SCAN-D4": -3.1, "LC-ωPBE-D3(BJ)": -10.5, "ωB97M-V in C-PCM": -4.6}}], "other_minima": [{"point": "intermediate 4", "what": "an adduct", "molecules": "GeSnH₅OF₄⁻ + HF + 2 H₂O", "free_energy_at_25_C_kJ_per_mol": {"ωB97M-V": 32.1, "PBE0-D3(BJ)": 35.4, "r²SCAN-D4": 15.6, "LC-ωPBE-D3(BJ)": 40.6, "ωB97M-V in C-PCM": 9.5}, "energy_without_thermal_terms_by_ωB97M-V_kJ_per_mol": -44.6, "centre": "Ge2", "centre's_charge": 1.39, "centre's_neighbours": [{"atoms": "Ge2–Sn5", "group": "SnH₃, which leaves", "length_ang": 2.636, "bond_order": 0.87, "charge": 0.52}, {"atoms": "Ge2–F1", "group": "F", "length_ang": 1.87, "bond_order": 0.49, "charge": -0.65, "hydrogen_bonds_accepted": 0, "angle_from_the_leaving_atom": 95}, {"atoms": "Ge2–F3", "group": "F", "length_ang": 1.838, "bond_order": 0.53, "charge": -0.63, "hydrogen_bonds_accepted": 0, "angle_from_the_leaving_atom": 101}, {"atoms": "Ge2–F4", "group": "F", "length_ang": 1.841, "bond_order": 0.51, "charge": -0.58, "hydrogen_bonds_accepted": 1, "angle_from_the_leaving_atom": 169}, {"atoms": "Ge2–F6", "group": "F", "length_ang": 1.915, "bond_order": 0.44, "charge": -0.62, "hydrogen_bonds_accepted": 1, "angle_from_the_leaving_atom": 92}, {"atoms": "Ge2–O10", "group": "OH₂", "length_ang": 2.299, "bond_order": 0.25, "charge": -0.72, "hydrogen_bonds_accepted": 0, "angle_from_the_leaving_atom": 90}], "imaginary_modes_counted_as_real_per_cm": ["2i"]}], "net_reaction": {"about": "That bond's reaction with the neutral reagent, between separate molecules in the continuum with no explicit water, each at 1 mol/L but for water, which is pure. Against eight measured equilibria, ωB97M-V's net reactions are 28 kJ/mol (109%) too favourable for the four in which HF replaces a borate's OH, and 6 (47%) off on average for the rest. Against the NBS tables (Wagman et al., J. Phys. Chem. Ref. Data 11, Suppl. 2, 1982), ωB97M-V in SMD hydrates a lone HF 14 kJ/mol (43%) too weakly, and a water 4 kJ/mol (16%) too strongly, which by itself makes the side with HF too high.", "smiles": "F + [F][Ge]([F])([F])[SnH3] >> [F][Ge]([F])([F])[F] + [SnH4]", "free_energy_at_25_C_kJ_per_mol": {"ωB97M-V": 54.8, "PBE0-D3(BJ)": 61.5, "r²SCAN-D4": 45.8, "LC-ωPBE-D3(BJ)": 51.1, "CCSD(T)": 56.0, "ωB97M-V in C-PCM": 40.8}, "energy_without_thermal_terms_by_ωB97M-V_kJ_per_mol": 65.4}, "other_saddles_or_held_points": {"about": "These are the structures' own B3LYP-D4 energies, with no thermal terms, above the reactants' complex. None is on the paths above.", "list": [{"between": ["intermediate 4", "intermediate 1"], "is_a_saddle": true, "energy_kJ_per_mol": 0.0, "changing_bonds_ang": ["Ge–O 2.72"]}, {"between": ["the reactants' complex", "an adduct"], "is_a_saddle": false, "energy_kJ_per_mol": 4.0, "changing_bonds_ang": ["Ge–O 3.46"]}, {"between": ["intermediate 4", "an intermediate with the bond broken and a new group on the centre"], "is_a_saddle": true, "energy_kJ_per_mol": 112.3, "changing_bonds_ang": ["Ge–Sn 3.75", "F–H 1.23", "O–H 1.55", "O–H 1.02", "O–H 1.13"]}, {"between": ["the products' complex", "an intermediate with the bond broken and a new group on the centre"], "is_a_saddle": true, "energy_kJ_per_mol": 121.0, "changing_bonds_ang": ["Sn–H 2.00", "F–H 1.04", "O–H 1.37", "O–H 1.25"]}, {"between": ["an intermediate with the bond broken and a new group on the centre", "an adduct"], "is_a_saddle": true, "energy_kJ_per_mol": 123.3, "changing_bonds_ang": ["Ge–Sn 3.68"]}, {"between": ["intermediate 1", "an intermediate with the bond broken and a new group on the centre"], "is_a_saddle": true, "energy_kJ_per_mol": 125.7, "changing_bonds_ang": ["Ge–Sn 4.01"]}]}, "starts_in_the_search": 7211, "doubts": ["Some of these results are doubtful; see the notes after them."], "series": ["MF₃–M′H₃, in which what changes is the elements M and M′", "GeF₃–SnH₃ with each etchant"], "structures_ang": {"the separate cluster": ["F -0.847 2.278 -0.746", "Ge 0.200 1.126 0.120", "F 0.111 1.844 1.748", "F 1.783 1.776 -0.376", "Sn -0.265 -1.490 -0.158", "H 0.107 -1.752 -1.793", "H 0.819 -2.170 0.957", "H -1.908 -1.612 0.249"], "the reactants' complex": ["F -1.882 0.041 -0.376", "Ge -0.997 -1.427 0.139", "F -1.538 -2.443 -1.251", "F -2.275 -2.026 1.261", "Sn 1.459 -2.024 0.899", "F 1.281 2.020 -1.006", "F 1.009 2.184 1.267", "O -1.300 2.446 -1.786", "O 0.631 -0.456 -1.803", "O -0.599 0.222 2.179", "H 1.980 -3.157 -0.260", "H 1.256 -2.691 2.454", "H 2.317 -0.561 0.880", "H 1.149 2.108 0.198", "H -1.643 1.636 -1.369", "H -0.343 2.406 -1.572", "H 0.080 -0.329 -2.590", "H 0.900 0.455 -1.534", "H -0.035 0.966 1.864", "H -1.448 0.629 2.405"], "saddle 1": ["F -2.451 -0.473 0.587", "Ge -1.060 -0.523 1.698", "F -1.916 -0.267 3.252", "F -1.046 -2.330 1.847", "Sn 1.376 0.429 1.417", "F -1.716 2.651 -0.594", "F -1.371 1.889 1.536", "O 0.038 -1.346 -0.991", "O -0.944 0.791 -2.362", "O 2.709 -1.740 -1.566", "H 2.393 -0.939 1.404", "H 1.601 1.399 2.800", "H 1.370 1.301 -0.039", "H -1.555 2.288 0.432", "H -0.334 -0.585 -1.505", "H -0.539 -2.098 -1.191", "H -1.214 1.498 -1.728", "H -0.236 1.187 -2.892", "H 3.146 -1.520 -0.730", "H 1.749 -1.611 -1.374"], "intermediate 1": ["F -2.002 1.465 0.043", "Ge -1.462 -0.138 0.952", "F -0.261 0.898 1.832", "F -0.922 -1.548 2.108", "Sn -1.134 -1.481 -1.289", "F 2.520 -0.755 -0.517", "F -2.972 -0.014 1.907", "O 1.755 1.456 0.039", "O -0.127 2.479 -1.609", "O 1.693 -2.321 1.680", "H -0.356 -2.948 -0.907", "H -2.710 -1.736 -1.896", "H -0.215 -0.500 -2.334", "H 1.963 -1.794 0.904", "H 1.174 1.336 0.819", "H -0.882 2.175 -1.053", "H 2.185 0.196 -0.312", "H -0.152 3.447 -1.562", "H 1.144 1.848 -0.645", "H 0.762 -2.065 1.840"], "saddle 2": ["F 0.060 -1.852 -0.367", "Ge 0.970 -0.877 -1.778", "F -0.552 -1.136 -2.713", "F 1.770 -2.422 -2.329", "Sn 2.526 0.293 -0.027", "F -0.249 1.146 -1.251", "F 1.625 0.064 -3.263", "O -1.925 1.111 0.394", "O -2.388 -1.479 0.512", "O -0.578 1.748 2.605", "H 1.725 0.371 1.486", "H 2.917 1.871 -0.561", "H 3.967 -0.622 0.165", "H 0.304 1.375 2.428", "H -1.476 1.344 1.257", "H -3.031 -1.792 -0.143", "H -1.087 1.133 -0.435", "H -2.199 0.145 0.471", "H -0.881 1.291 3.406", "H -1.499 -1.711 0.143"], "intermediate 2": ["F -0.548 0.281 -1.242", "Ge -1.429 0.394 0.520", "F -2.641 1.611 -0.219", "F -0.307 1.848 0.798", "Sn -2.834 -1.765 -0.016", "F -2.097 0.691 2.235", "F 0.011 -0.645 1.270", "O 1.932 0.399 -1.469", "O 2.068 2.586 -0.147", "O 2.362 -1.351 0.337", "H -4.059 -1.461 -1.187", "H -3.617 -2.392 1.384", "H -1.833 -3.018 -0.641", "H 2.341 -2.270 0.027", "H 0.910 0.343 -1.458", "H 2.124 1.285 -0.985", "H 2.217 -0.343 -0.812", "H 1.201 2.401 0.288", "H 2.723 2.588 0.569", "H 1.475 -1.185 0.748"], "saddle 3": ["F -0.346 -0.485 -2.005", "Ge 1.253 0.342 -2.231", "F 0.382 1.878 -2.350", "F 1.503 -0.366 -3.821", "Sn 0.686 2.066 1.385", "F 2.808 1.226 -2.218", "F 1.909 -0.752 -0.980", "O -2.232 0.202 -0.140", "O 0.597 -2.582 0.624", "O -1.168 -1.123 1.740", "H -1.047 2.381 0.935", "H 0.607 3.344 2.656", "H 0.147 0.822 2.619", "H -0.469 -1.745 1.294", "H -1.951 1.094 0.159", "H 1.056 -1.994 -0.011", "H -1.633 0.002 -0.892", "H 0.207 -3.290 0.086", "H -1.664 -0.629 0.964", "H -0.643 -0.392 2.188"], "intermediate 3": ["F 0.852 -4.149 1.299", "Ge 0.148 -2.609 0.821", "F -1.382 -2.991 1.668", "F 0.384 -1.181 1.821", "Sn -2.367 1.480 1.067", "F 1.697 -2.204 -0.060", "F -0.715 -2.514 -0.723", "O 1.680 0.177 -1.225", "O -0.680 -0.008 -2.100", "O 1.643 1.942 0.596", "H -3.138 3.115 1.127", "H -0.761 2.233 1.467", "H -2.037 1.719 -0.708", "H 1.927 2.812 0.270", "H 0.712 0.140 -1.620", "H 1.678 0.907 -0.485", "H -0.933 -0.881 -1.745", "H -1.225 0.639 -1.589", "H 1.810 -0.700 -0.779", "H 0.708 2.072 0.898"], "saddle 4": ["F 0.791 -3.634 -0.753", "Ge 0.241 -2.616 0.616", "F -0.330 -1.536 1.952", "F 1.762 -1.727 0.580", "Sn 1.532 1.157 -1.663", "F -1.198 -2.155 -0.323", "F 0.086 -4.020 1.666", "O -2.149 1.796 0.647", "O -1.596 0.328 -1.450", "O 0.167 1.205 1.966", "H 2.054 2.596 -2.533", "H 2.812 0.069 -2.174", "H 2.186 1.588 -0.077", "H -2.186 2.742 0.442", "H -1.310 1.669 1.163", "H -1.868 0.909 -0.664", "H -1.557 -0.588 -1.098", "H -0.389 0.629 -1.619", "H 0.885 1.356 1.323", "H 0.068 0.233 1.996"], "the products' complex": ["F 2.713 1.228 -2.372", "Ge 2.158 0.143 -1.027", "F 1.400 -0.983 -2.228", "F 2.713 1.354 0.207", "Sn -1.577 1.078 2.340", "F 3.730 -0.749 -1.017", "F 1.519 -0.916 0.337", "O -0.716 -2.427 0.029", "O -1.708 -0.276 -1.284", "O 0.429 1.127 -1.029", "H -2.941 0.948 1.313", "H -0.884 -0.464 2.590", "H -2.058 1.750 3.840", "H -0.428 0.567 -1.137", "H -0.531 -3.178 -0.556", "H 0.150 -1.980 0.154", "H -1.458 -1.120 -0.823", "H -0.424 2.119 1.614", "H 0.313 1.658 -0.220", "H -2.400 0.120 -0.730"], "intermediate 4": ["F -1.064 -0.473 -2.829", "Ge -1.009 -0.490 -0.960", "F -2.818 -0.207 -0.798", "F -0.729 1.325 -1.089", "Sn -0.904 -3.114 -0.738", "F -0.738 -0.243 0.920", "F 2.673 1.555 0.066", "O 0.738 2.861 0.517", "O -0.358 1.716 2.689", "O 1.278 -0.417 -1.181", "H -1.636 -3.845 -2.106", "H 0.729 -3.629 -0.627", "H -1.743 -3.591 0.680", "H 0.402 2.574 1.410", "H 1.843 2.172 0.297", "H 0.115 2.418 -0.108", "H 0.265 1.409 3.365", "H -0.524 0.933 2.112", "H 1.702 -1.248 -0.909", "H 1.775 0.294 -0.709"]}, "notes_on_the_results": {"doubts": ["The structures' own method gives a barrier 38 kJ/mol higher, so ωB97M-V's own saddle may lie elsewhere."]}, "run_times": ["search by a learned potential (OrbMol-v2) plus a model of solvation, 2 runs (12 to 20 atoms): 333 to 848 s each on 16 vCPUs (AMD EPYC).", "convergence of saddles, with the descents to their ends, by B3LYP-D4 in C-PCM water, in PySCF, 13 runs (20 atoms): 206 to 869 s each on 8 vCPUs (AMD EPYC, Intel Xeon).", "relaxation of the lowest candidates by B3LYP-D4 in C-PCM water, in PySCF, 7 runs (20 atoms): 255 to 580 s each on 8 vCPUs (AMD EPYC, Intel Xeon).", "vibrations by B3LYP-D4 in C-PCM water, in PySCF, 10 runs (20 atoms): 351 to 544 s each on 16 vCPUs (AMD EPYC).", "def2-TZVPD single points in PySCF, in four functionals in SMD water, and in ωB97M-V also in C-PCM and a vacuum, 18 runs (2 to 20 atoms): 11 to 699 s each on 4 vCPUs (AMD EPYC, Intel Xeon).", "search by a learned potential (OrbMol-v2) plus a model of solvation, 4 runs (2 to 8 atoms): 11 to 133 s each on 4 vCPUs (AMD EPYC).", "relaxation of the lowest candidates by B3LYP-D4 in C-PCM water, in PySCF, 5 runs (2 to 12 atoms): 12 to 182 s each on 4 vCPUs (AMD EPYC, Intel Xeon).", "vibrations by B3LYP-D4 in C-PCM water, in PySCF, 5 runs (2 to 12 atoms): 7 to 189 s each on 4 vCPUs (AMD EPYC)."]}